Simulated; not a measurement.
{"formula": "Si3N4", "space_group": "P6_3/m", "property": "a dopant's or impurity's charge states, levels and formation energy", "of": {"defect": "interstitial Li"}, "series": ["Guests between the atoms in Si3N4 (P6_3/m)", "Li between the atoms in different crystals"], "results": {"r²SCAN": {"method": {"name": "r²SCAN supercell at one k-point, searched from several starting structures in PBEsol, corrected for its size, and set against HSE06's band edges, with the energies of the states that are stable or nearly so from a larger supercell of 168 atoms", "program": "VASP 6.6.1 for the supercells and the alignment of the band edges, and our DFT code for the host's permittivities, gap in HSE06 and competing phases, with our own scripts for the search, the relaxations and the size correction", "known_error": "As it's run here, against 10 measured levels of interstitials (all in Si or Ge), this method was 0.08 eV off on average, or 7% of the gap (18% at worst), where guessing mid-gap is 27% off. Any that it didn't find in the gap (2) count as at its edge. That passed our mark. The tests of the method as it's run here weren't blind: the calculation, and our rules for which values count, were refined after results on those cases had been seen, though nothing was fitted to them. Formation energies were checked only for 8 interstitial 3d metals in Si, and were 0.43 eV (16%) from measured ones on average, and mostly too low.", "formation_energies": "They are VASP's, all shifted by under 0.01 eV, which is our DFT code's difference from it on single points at a charge of +1, each with its own elements. That is because VASP's PAW files here are lighter."}, "values": {"host_band_gap_in_HSE06_eV": 5.77, "stable_charges": [1, 0], "further_charges_may_be_stable": true, "transition_levels": [{"charges": "+1/0", "above_valence_band_eV": null, "below_conduction_band_eV": null}], "formation_energy_with_fermi_level_at_valence_band_top_eV": {"+1": -1.8, "0": null}, "formation_energy_with_fermi_level_in_mid_gap_eV": 1.09, "growth_for_these_energies": {"favours_the_defect": "most", "chemical_potentials_from_elements_at_0_K_eV": {"Li": -1.2}, "in_equilibrium_with": ["elemental Si", "solid LiSi₂N₃ from the Materials Project"]}}, "bader_charges": {"method": "Bader's partition of r²SCAN's density in our DFT code, on VASP's structures and spins, in units of e. They are usually much smaller than formal charges.", "by_the_cell's_charge": {"+1": {"guest": 0.91, "nearest_neighbours": [{"element": "Si", "count": 6, "mean_charge": 3.21, "in_the_perfect_crystal": 3.22}, {"element": "N", "count": 6, "mean_charge": -2.42, "in_the_perfect_crystal": -2.41}]}}}, "second_code": {"method": "Our DFT code repeated the stable states in r²SCAN as single points on VASP's structures and spins, with its own PAW files and its own energies of the elements. It then searched each for a lower electronic state, with the spin free and the atoms held. The structures, the band edges, any change in a larger supercell and any hydrogen-like estimate are taken from the first calculation, so those aren't checked.", "formation_energy_from_the_elements_in_mid_gap": {"VASP_eV": -0.12, "dft_eV": -0.12, "difference_as_percent": -0.9}, "search_by_charge": {"+1": "It found no state more than 0.05 eV lower."}}}, "HSE06": {"method": {"name": "HSE06 supercell at one k-point, with the atoms relaxed from where r²SCAN left them after a search in PBEsol, and corrected for its size, with r²SCAN's changes of energy in a larger supercell of 168 atoms", "program": "Our DFT code, after the semilocal runs in VASP 6.6.1, with our own scripts for the search, the relaxations and the size correction", "known_error": "As it's run here, against 9 measured levels of interstitials (all in Si or Ge), this method was 0.13 eV off on average, or 12% of the gap (28% at worst), where guessing mid-gap is 26% off. Any that it didn't find in the gap (2) count as at its edge. That missed our pass mark, since it lacked over a fifth of the levels. It gave no value for 1 more. The tests of the method as it's run here weren't blind: the calculation, and our rules for which values count, were refined after results on those cases had been seen, though nothing was fitted to them."}, "values": {"host_band_gap_eV": 5.77, "stable_charges": [1, 0], "further_charges_may_be_stable": true, "transition_levels": [{"charges": "+1/0", "above_valence_band_eV": null, "below_conduction_band_eV": null}]}}, "DD-RSH-CAM": {"method": {"name": "DD-RSH-CAM supercell at one k-point, with the atoms relaxed from where r²SCAN left them after a search in PBEsol, and corrected for its size, with r²SCAN's changes of energy in a larger supercell of 168 atoms", "program": "Our DFT code, after the semilocal runs in VASP 6.6.1, with our own scripts for the search, the relaxations and the size correction", "known_error": "As it's run here, against 9 measured levels of interstitials (all in Si or Ge), this method was 0.23 eV off on average, or 20% of the gap (54% at worst), and mostly too high, where guessing mid-gap is 26% off. Any that it didn't find in the gap (2) count as at its edge. That missed our pass mark, since it lacked over a fifth of the levels. It gave no value for 1 more. The tests of the method as it's run here weren't blind: the calculation, and our rules for which values count, were refined after results on those cases had been seen, though nothing was fitted to them."}, "values": {"host_band_gap_eV": 6.87, "stable_charges": [1, 0], "further_charges_may_be_stable": true, "transition_levels": [{"charges": "+1/0", "above_valence_band_eV": null, "below_conduction_band_eV": null}]}}}, "agreement": "The functionals r²SCAN, HSE06 and DD-RSH-CAM agree that this defect can turn positive (a donor level), and that it is stable at a charge of +1 and 0. A level counts here however deep it is, and needn't dope the crystal. Further charges may be stable in each. No level has a value in two of them. Levels that aren't settled in r²SCAN, HSE06 and DD-RSH-CAM are left out of this comparison, and may differ more. These results aren't independent: the hybrids start from r²SCAN's structures and spins, or from each other's, and try no other charge, and r²SCAN takes HSE06's band edges.", "formation_energy_from_the_elements_in_mid_gap": {"about": "The guest comes from its element at 0 K, and any atom that it replaces returns to its own, so no compound limits their chemical potentials. The Fermi level is in the middle of HSE06's gap, and each method has its own lowest charge there. The elements have r²SCAN's structures and magnetic orders in each method, but for weak moments and moves worth under 0.05 eV, and any change that r²SCAN found in a larger supercell is added in each. Unless it's noted otherwise, the r²SCAN and rev-vdW-DF2 values are VASP's, shifted by our DFT code's difference from it on single points in r²SCAN. The HSE06 value comes from the same code and supercells as its levels, with no dispersion forces. The rev-vdW-DF2 value comes from single points in VASP on r²SCAN's structures and spins, at each charge within 0.5 eV of the lowest in r²SCAN. HSE06's and rev-vdW-DF2's formation energies haven't been checked against measurements.", "r²SCAN": {"program": "VASP, shifted towards our DFT code", "charge": 1, "energy_eV": -0.12}, "HSE06": {"program": "our DFT code", "charge": 1, "energy_eV": 0.01, "by_charge_with_fermi_level_at_valence_band_top_eV": {"+1": -2.88}}, "rev-vdW-DF2": {"program": "VASP, shifted towards our DFT code", "charge": 1, "energy_eV": -0.11}, "agreement": {"on_the_sign": "too near zero to tell", "spread_eV": 0.13}}, "explaining_quantities": {"about": "These are for the first supercell, and the charges that came out stable, except those whose energy is only an estimate. Each functional relaxes from the last one's structure, and stops once it's predicted to gain under 8 meV more (16 in r²SCAN, after its first step), so distances may be a few hundredths of an Å off its own minimum, or still the last one's. One k-point can split bonds that should be equal, by as much as 6% for a soft centre in a narrow gap, and so a splitting of that size doesn't show a real distortion. A guest's move off its site may be false too. Orbitals are Kohn–Sham ones at the supercell's one k-point, which misses the band edges, and count from that functional's own valence-band top with no correction for the cell's charge, so they aren't transition levels. The nearest atoms needn't all be bonded.", "host_band_edges_on_r²SCAN's_structure_with_the_mean_potentials_aligned": {"r²SCAN": {"valence_band_top_eV": 0.0, "conduction_band_bottom_eV": 4.98}, "HSE06": {"valence_band_top_eV": -0.69, "conduction_band_bottom_eV": 5.08}}, "host_static_permittivity_in_r²SCAN_principal_values": [7.8, 7.8, 7.8], "r²SCAN": {"moments_and_shares": "within VASP's atomic spheres", "by_charge": {"+1": {"no_atom_moved_in_this_functional": true, "nearest_atoms_Å": {"N": [2.43, 2.43, 2.43, 2.44, 2.45, 2.45], "Si": [2.8, 2.81, 2.81, 2.81, 2.82, 2.82]}, "largest_move_of_a_host_atom_Å": 0.08, "the_cell's_moment_μB": 0, "highest_filled_orbital": {"eV": -0.31, "percent_on_the_guest": 0}, "lowest_empty_orbital": {"eV": 5.19, "percent_on_the_guest": 1}}}}, "HSE06": {"moments_and_shares": "Hirshfeld's and Voronoi's, in our DFT code", "by_charge": {"+1": {"no_atom_moved_in_this_functional": true, "nearest_atoms_Å": {"N": [2.43, 2.43, 2.43, 2.44, 2.45, 2.45], "Si": [2.8, 2.81, 2.81, 2.81, 2.82, 2.82]}, "largest_move_of_a_host_atom_Å": 0.08, "the_cell's_moment_μB": 0, "highest_filled_orbital": {"eV": -0.33, "percent_on_the_guest": 0}, "lowest_empty_orbital": {"eV": 6.0, "percent_on_the_guest": 2}}}}, "DD-RSH-CAM": {"moments_and_shares": "Hirshfeld's and Voronoi's, in our DFT code", "by_charge": {"+1": {"no_atom_moved_in_this_functional": true, "nearest_atoms_Å": {"N": [2.43, 2.43, 2.43, 2.44, 2.45, 2.45], "Si": [2.8, 2.81, 2.81, 2.81, 2.82, 2.82]}, "largest_move_of_a_host_atom_Å": 0.08, "the_cell's_moment_μB": 0, "highest_filled_orbital": {"eV": -0.35, "percent_on_the_guest": 0}, "lowest_empty_orbital": {"eV": 7.11, "percent_on_the_guest": 2}}}}}, "structure": {"host": {"relaxed_in": "r²SCAN", "relaxed_by": "our DFT code", "cell": {"a": 7.606, "c": 2.906}, "sites": [["Si", "6h", 0.1754, 0.406, 0.25], ["N", "2c", "1/3", "2/3", 0.25], ["N", "6h", 0.3303, 0.2991, 0.25]], "starting_structure": "a measured one from the Crystallography Open Database"}, "defect_in_r²SCAN": {"supercell_vectors_Å": [[3.803, -6.587, 5.812], [-7.606, 0.0, 5.812], [-3.803, -6.587, -5.812]], "the_16_nearest_atoms_from_the_guest_by_charge_Å": {"+1": [["N", -0.98, 2.11, -0.71], ["N", -1.32, -1.91, -0.71], ["N", -2.31, 0.2, 0.73], ["N", 2.33, -0.2, -0.71], ["N", 1.34, 1.91, 0.73], ["N", 0.99, -2.11, 0.73], ["Si", -2.45, 1.16, -0.73], ["Si", -2.22, -1.55, 0.74], ["Si", -0.21, 2.7, 0.74], ["Si", 0.23, -2.71, -0.73], ["Si", 2.24, 1.54, -0.73], ["Si", 2.46, -1.16, 0.74], ["N", -2.38, 0.21, -2.18], ["N", 1.39, 1.97, -2.18], ["N", 1.02, -2.18, -2.18], ["N", -1.37, -1.97, 2.19]]}}}, "notes": {"on all the methods": ["Charges from +1 to −1 were calculated, in a supercell of 84 atoms whose images lie 9.6 Å apart. There, at one mean-value k-point, away from Γ, VASP relaxed 18 defect structures with PBEsol, and then, with r²SCAN, the best at each charge that the defect held. A relaxation stops, often at its first step in the second functional, once it is predicted to gain under 4 meV more in the first or 8 meV in the second (16 after its first step), and that gain is counted. One that runs out of steps may have up to 50 meV left. The size correction (after Kumagai and Oba) uses a static permittivity of 7.7 to 7.8 by axis. Of the structures in PBEsol, 12 began from random places, at a charge of +1. Where PBEsol left other forms near the best there, the lowest few were relaxed in r²SCAN too. That stage found no clearly lower state that is counted.", "At a charge of +1, it has 6 N at 2.44 Å and 6 Si at 2.81 Å.", "Only its likeliest places and some random ones were calculated, so a lower one may have been missed.", "A guest that takes a host atom's site, and leaves that atom between the others, can count as this defect too, but the search often misses such forms. The values aren't compared with those of the two as separate defects, which may cost less.", "Only the nearest neighbours are listed, so longer bonds may be left out.", "Every value leaves out spin–orbit coupling, which in r²SCAN hardly changes the host's gap.", "The host was relaxed with its symmetry kept. On a coarser k-mesh that both codes took, VASP's gap with the supercell's PAW files differs from our DFT code's in HSE06 by −0.003 eV (−0.1%), and in DD-RSH-CAM by +0.005 eV (+0.1%).", "DD-RSH-CAM's share of exact exchange comes from the electronic permittivity in r²SCAN, and wasn't made self-consistent. Fitted to the screening in the random-phase approximation on r²SCAN's bands, its inverse range is 1.46 Å⁻¹.", "The search can still miss a lower structure. In 91 settled defects of a random sample, twelve further random starting structures at each charge that they held lowered the least energy at some Fermi level by over 0.1 eV in 11, in r²SCAN's first supercell. The median of those falls was 0.4 eV (17% of the gap), and the largest 1.9 eV. Counting unstable charges too, 27 of 424 states fell by over 0.1 eV. This record's values include no such further random structures.", "To scale any error here, 0.1 eV is 1.7% of this crystal's gap in HSE06. The tests and other runs of ours that the methods' notes cite mostly used earlier builds of the programs."], "on r²SCAN": ["Aligned by the mean electrostatic potential, HSE06's valence-band top lies 0.69 eV below r²SCAN's, and its conduction-band bottom 0.10 eV above r²SCAN's, whose gap is 4.98 eV with the supercell's settings. Unless it is said below, a deep level stays put while those edges move, so its depth changes by that edge's shift.", "With r²SCAN, VASP also relaxed the states that are stable or nearly so in a larger supercell, of 168 atoms whose images lie 13.2 Å apart, and corrected them likewise. That changed their energies by +0.01 eV at +1. The results include those changes, while the structures are the first cell's. Any other charge takes the change of the nearest one that was repeated. Counting from the valence-band top, the first cell alone gave (+1/0) not settled.", "The level (+1/0) isn't settled: at a charge of 0, the search for a trapped electron found, as its lowest, one that has at most a quarter of its orbital on any one atom, and whose depth this method can't give. Such a carrier can still be a small polaron that one atom shares with its neighbours. By r²SCAN or r²SCAN+rVV10, with the self-interaction taken out, most that we examined had over two thirds of their orbital on seven atoms. It isn't known whether the defect can turn negative.", "From its element at 0 K, whatever else that would form, it costs 1.20 eV less.", "These further numbers aren't settled. At a charge of 0 the search for a trapped electron found one that is bound by 0.71 eV, but only 17% of it lies on its leading atom. The distortion that traps the electron costs 1.80 eV, so that its light would peak at 3.26 eV.", "These numbers aren't settled, and are only for information. With the Fermi level at the valence-band top, the formation energy came out at 3.86 eV or less at a charge of 0. A bound isn't a run's energy, but that of the next charge with a weakly bound carrier added.", "N₂ is taken as no richer than at 1000 K and 1 bar, and all else is at 0 K. With the Fermi level less than 1.80 eV above the valence-band top its energy is below zero, so it would form until it had pushed the Fermi level back.", "HSE06 often makes so wide a gap too narrow, by a few tenths of an eV or, in the widest, by over 2 eV, so levels may lie further from one edge or both than is given, and one just inside the true gap may be missed. The edges' error also passes into the formation energies of charged states, and of those with a shallow or localised carrier.", "The chemical potentials rest on energies at 0 K in r²SCAN, by our DFT code, of the elements, the host and any competing phases, each relaxed within its symmetry and searched for lower magnetic states in small cells. Those phases were picked from lists of known and predicted crystals by earlier calculations and learned potentials' estimates, so one may have been missed. Unmeasured cells that seem to be only the host with a little of the guest weren't counted."], "on HSE06": ["Our DFT code then relaxed the perfect cell and two of the defect's structures in HSE06, on the same lattice. The perfect cell's atoms hardly moved. The valence-band top and the gap of 5.77 eV are HSE06's by our DFT code for the crystal's own cell, whose atoms were relaxed likewise, but on a k-mesh and with its symmetry kept. That hardly changed the gap.", "At each structure's end our DFT code searched for a lower electronic state, with the net spin free. The atoms were held in that search, so it can miss a state that is lower only once they have moved. For the states that count it found none more than 0.03 eV lower.", "With r²SCAN, VASP also relaxed the states that are stable or nearly so in a larger supercell, of 168 atoms whose images lie 13.2 Å apart, and corrected them likewise. That changed their energies by +0.01 eV at +1. HSE06 wasn't run in that cell, and its energies at those charges are given the same changes. Any other charge takes the change of the nearest one that was repeated.", "As the Fermi level rises through the gap, the defect's charge goes from +1 to 0. (+1/0) isn't settled: at a charge of 0, the search for a trapped electron found, as its lowest, one that has at most a quarter of its orbital on any one atom, and whose depth this method can't give. Such a carrier can still be a small polaron that one atom shares with its neighbours. By r²SCAN or r²SCAN+rVV10, with the self-interaction taken out, most that we examined had over two thirds of their orbital on seven atoms. It isn't known whether the defect can turn negative.", "Counting from the valence-band top, the study from r²SCAN's energies, in the same gap, has (+1/0) not settled.", "In HSE06 some of the charge is in a band at a charge of 0, so that state is left out.", "The defect's own relaxation in HSE06 gained 0.00 eV at +1.", "These further numbers aren't settled. A state at a charge of 0 isn't counted, since some of the charge is in a band. If it is counted, then by HSE06's own states, at +1 and 0, (+1/0) lies 0.11 eV below the conduction-band bottom. The energy of an electron in a wide orbital depends on the cell. At its one k-point, the perfect crystal's lowest empty level lies 0.32 eV above the conduction-band bottom, and the electron gains up to 0.15 eV by exchange with itself.", "HSE06 often makes so wide a gap too narrow, by a few tenths of an eV or, in the widest, by over 2 eV, so levels may lie further from one edge or both than is given, and one just inside the true gap may be missed."], "on DD-RSH-CAM": ["Our DFT code then relaxed the perfect cell and two of the defect's structures in DD-RSH-CAM, on the same lattice. The perfect cell's atoms moved by up to 0.01 Å, which gained 0.00 eV, and the defect's structures were given the same moves beforehand. The valence-band top and the gap of 6.87 eV are DD-RSH-CAM's by our DFT code for the crystal's own cell, whose atoms were relaxed likewise, but on a k-mesh and with its symmetry kept. That hardly changed the gap. DD-RSH-CAM's share of exact exchange falls from 100% at short range to 25% at long range, which is the inverse of the crystal's electronic permittivity, and is half way between at 0.3 Å.", "At each structure's end our DFT code searched for a lower electronic state, with the net spin free. The atoms were held in that search, so it can miss a state that is lower only once they have moved. For the states that count it found none more than 0.03 eV lower.", "With r²SCAN, VASP also relaxed the states that are stable or nearly so in a larger supercell, of 168 atoms whose images lie 13.2 Å apart, and corrected them likewise. That changed their energies by +0.01 eV at +1. DD-RSH-CAM wasn't run in that cell, and its energies at those charges are given the same changes. Any other charge takes the change of the nearest one that was repeated.", "As the Fermi level rises through the gap, the defect's charge goes from +1 to 0. (+1/0) isn't settled: at a charge of 0, the search for a trapped electron found, as its lowest, one that has at most a quarter of its orbital on any one atom, and whose depth this method can't give. Such a carrier can still be a small polaron that one atom shares with its neighbours. By r²SCAN or r²SCAN+rVV10, with the self-interaction taken out, most that we examined had over two thirds of their orbital on seven atoms. It isn't known whether the defect can turn negative.", "Counting from the valence-band top, the study from r²SCAN's energies, in HSE06's gap of 5.8 eV, has (+1/0) not settled.", "In DD-RSH-CAM some of the charge is in a band at a charge of 0, so that state is left out.", "The defect's own relaxation in DD-RSH-CAM gained 0.00 eV at +1.", "These further numbers aren't settled. A state at a charge of 0 isn't counted, since some of the charge is in a band. If it is counted, then by DD-RSH-CAM's own states, at +1 and 0, (+1/0) lies 0.44 eV below the conduction-band bottom. The energy of an electron in a wide orbital depends on the cell. At its one k-point, the perfect crystal's lowest empty level lies 0.33 eV above the conduction-band bottom, and the electron gains up to 0.46 eV by exchange with itself."]}, "run_times": ["HSE06 single point, with a search for lower states, in our DFT code (84 atoms): 217 s on 8 vCPUs (AMD EPYC).", "HSE06 relaxation, with a search for lower states, in our DFT code (84 atoms): 79 s on 8 vCPUs (AMD EPYC).", "HSE06 band edges of the host in our DFT code (14 atoms): 9 s on 16 vCPUs (AMD EPYC).", "HSE06 relaxation of the host's own cell in our DFT code (14 atoms): 15 s on 8 vCPUs (AMD EPYC).", "HSE06 band edges of the host in our DFT code (14 atoms): 36 s on 8 vCPUs (Intel Xeon).", "HSE06 relaxation, with a search for lower states, in our DFT code, 2 runs (85 atoms): 15 s each on one H200.", "DD-RSH-CAM single point, with a search for lower states, in our DFT code (84 atoms): 264 s on 8 vCPUs (AMD EPYC).", "DD-RSH-CAM relaxation, with a search for lower states, in our DFT code (84 atoms): 142 s on 8 vCPUs (AMD EPYC).", "DD-RSH-CAM band edges of the host in our DFT code (14 atoms): 12 s on 16 vCPUs (AMD EPYC).", "DD-RSH-CAM relaxation of the host's own cell in our DFT code (14 atoms): 55 s on 8 vCPUs (Intel Xeon).", "DD-RSH-CAM band edges of the host in our DFT code (14 atoms): 49 s on 8 vCPUs (Intel Xeon).", "DD-RSH-CAM relaxation, with a search for lower states, in our DFT code (85 atoms): 24 s on one H200.", "DD-RSH-CAM relaxation, with a search for lower states, in our DFT code (85 atoms): 26 s on one H100.", "HSE06 single point of a reference in our DFT code (1 atoms): 15 s on 8 vCPUs (Intel Xeon).", "r²SCAN single point, with a search for lower states, in our DFT code, 2 runs (84 to 85 atoms): 31 to 54 s each on 8 vCPUs (AMD EPYC).", "r²SCAN single point of a reference in our DFT code (1 atoms): 6 s on 8 vCPUs (Intel Xeon)."]}